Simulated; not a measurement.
{"formula": "YNi2As2", "space_group": "I4/mmm", "property": "optical response and colour of a metal", "method": {"name": "r²SCAN", "program": "dft", "known_error": "In our tests on 21 metals, its reflectance near 633 nm missed the measured one by 4 percentage points in the median, but by 19 to 28 in copper, TiN and AuAl₂, and in an earlier test by 38 in VN."}, "notes": ["The spectrum is that of independent particles, without local fields or spin–orbit coupling. The free electrons' damping isn't calculated, but taken as 0.1 eV. The transitions between bands are smeared by 0.1 eV, and their lifetimes, which would smooth peaks and dips, are left out.", "A reflectance is a flat surface's at normal incidence, and the colour is that of its mirror reflection in daylight. They and ε are means over polarisations. The film is free-standing and has that mean ε, and the sunlight is AM1.5G. The sphere is far smaller than the wavelength, and a value for a range is a mean over photon energy.", "The lowest plasmon is taken as the first energy at which ε₁ rises through zero with an ε₂ under 2, or under 5 if that zero is sharp. The strongest peak of energy loss can lie far higher. Over 8 eV ε₁ often grazes zero, so the plasmon can be many eV wide, and another zero could have counted. Its energy hasn't been tested against measurement."], "caution": "The crystal's structure or ground state is in some doubt; see the notes after the results.", "values": {"unscreened_plasma_energy_of_free_electrons_eV": 4.27, "least_unscreened_plasma_energy_over_polarisations_eV": 4.06, "polarisation_of_plasmon_and_onset": "along c", "lowest_plasmon_eV": 17.55, "interband_onset_eV": null, "reflectance_percent": {"450 nm": 42, "550 nm": 50, "633 nm": 52, "650 nm": 52}, "permittivity_at_633_nm": {"ε1": 0.1, "ε2": 15}, "interband_ε2": {"0.5 eV": 35, "0.75 eV": 46, "1 eV": 35, "1.25 eV": 26, "1.5 eV": 18, "2 eV": 15, "3 eV": 10, "5 eV": 8.6}, "colour_CIELAB": {"L*": 76, "a*": -2, "b*": 8, "C*": 8}, "sunlight_absorbed_by_an_opaque_piece_percent": 45, "daylight_through_a_10_nm_film_percent": 31, "width_of_hyperbolic_range_eV": 0.0, "absorption_of_a_small_sphere_in_water_um2_per_um3": {"400 to 700 nm": 19, "700 to 1350 nm": 5.8}, "mean_interband_ε2_from_800_to_2500_nm": 34}, "structure": {"cell": {"a": 4.013, "c": 9.862}, "sites": [["Y", "2a", 0, 0, 0], ["Ni", "4d", 0, 0.5, 0.25], ["As", "4e", 0, 0, 0.3705]], "relaxed_in": "r²SCAN", "starting_structure": "a calculated one from the Open Quantum Materials Database"}, "ground_state": {"method": "r²SCAN", "program": "dft", "energy_above_hull_meV_per_atom": 69, "magnetic_order": "none"}, "notes_on_the_results": {"notes": ["The free electrons' plasma energy is 4.27 eV (4.1 across c and 4.7 along c). The plasmon is given for light polarised along c, where the crystal conducts best. That polarisation's ε₁ first rises through zero at 0.49 eV, but with an ε₂ of 87 that is too damped to count as a plasmon. The lowest zero that is sharp, or has little loss, is the plasmon at 17.55 eV.", "Up to 8 eV, the mean ε₂ of the transitions between bands has local peaks of 50 at 0.7 eV and 11 at 6.1 eV. For light polarised along c, the ε₂ of the transitions between bands is already over 1 at 0.3 eV, the lowest energy that is looked at, so no onset is given. A clear window, in which it stays under 1 just above the plasmon, is looked for only where the plasmon lies under 5 eV.", "At 633 nm, by axis, ε is 3.6 + 17i across c and −7.0 + 12i along c. Depending on the polarisation, it reflects 48% across c and 60% along c, a contrast of 13 points by the unrounded values.", "The absorption of a small sphere of it in water has no strong, clear peak between 0.5 and 5 eV, but rises to 47 μm² per μm³ by 5 eV. The sphere's plasmon needs ε₁ near −3.5 and a small ε₂.", "From 1.37 eV to 2.73 eV, ε₁ is negative for one polarisation and positive for another, and that is the widest of several such stretches. But to count as hyperbolic it has to be larger in size than ε₂ in both, and no such range is 0.05 eV wide. Within that stretch it comes nearest at 1.84 eV, where ε is 3.8 + 17i across c and −9.0 + 13i along c.", "The remaining notes are on the crystal's structure and ground state.", "Another structure of this formula, one built by analogy with a form of SmNi₂As₂, in space group P4/nmm, lies 22 meV per atom below the crystal."]}, "run_times": {"this_property": ["r²SCAN single point with independent-particle optics (5 atoms, 864 k-points, 79 bands, k·p interpolation between the k-points): 67 s on 4 vCPUs (AMD EPYC)."]}}